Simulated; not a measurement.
{"formula": "Na3AlCr2Se6", "space_group": "C2/m", "property": "effective masses", "method": {"name": "r²SCAN without spin–orbit coupling or phonons, as the bare bands' conductivity masses, averaged over each edge's carriers at 300 K", "program": "The DFT code and BoltzTraP2 26.3.1", "known_error": "We have no test on magnets, whose masses depend strongly on the functional."}, "notes": ["A carrier's mass is the harmonic mean over directions.", "The distance to the next band is the least at one k-point, among the states within 0.1 eV of the edge.", "A density-of-states mass is that of one band with both spins which would hold as many carriers.", "The moments are held in their order, which a real crystal may have lost at 300 K. Another order, even of nearly the same energy, can halve or double a heavy mass.", "Coordinates of k are in the reciprocal axes of the conventional cell.", "The remaining notes are on the crystal's structure and ground state.", "r²SCAN can choose the wrong magnetic order, or give one to a crystal that really has none."], "caution": "The crystal's structure or ground state is in some doubt; see the notes after the results.", "structure": {"cell": {"a": 6.504, "b": 11.264, "c": 7.142, "beta": 107.65}, "sites": [["Na", "2a", 0, 0, 0], ["Na", "4g", 0, 0.3323, 0], ["Al", "2d", 0, 0.5, 0.5], ["Cr", "4h", 0, 0.1666, 0.5], ["Se", "4i", 0.2343, 0, 0.7033], ["Se", "8j", 0.2343, 0.3332, 0.7029]], "relaxed_in": "r²SCAN", "starting_structure": "a calculated one from the Alexandria database"}, "values": {"electron_mass_mₑ": 1.2, "electron_masses_by_direction_mₑ": {"at 14° from a": 1.1, "along b": 1.1, "at 14° from the normal to the ab plane": 1.6}, "electron_density_of_states_mass_mₑ": 2.3, "effective_density_of_conduction_states_at_300_K_per_cm3": 8.9e+19, "conduction_bottom_at": "near k = (0.19, 0.5, 0.15)", "distance_to_the_next_conduction_band_of_its_spin_eV": 0.09, "distance_to_the_conduction_bottom_of_the_other_spin_eV": 0.49, "hole_mass_mₑ": 1.2, "hole_masses_by_direction_mₑ": {"along b": 0.85, "along a": 0.86, "normal to the ab plane": 8.3}, "hole_density_of_states_mass_mₑ": 1.6, "effective_density_of_valence_states_at_300_K_per_cm3": 5.1e+19, "valence_top_at": "Γ", "distance_to_the_next_valence_band_of_its_spin_eV": 0.0, "distance_to_the_valence_top_of_the_other_spin_eV": 0.09}, "ground_state": {"method": "r²SCAN", "program": "dft", "energy_above_hull_meV_per_atom": 15, "magnetic_order": "ferromagnetic", "kind_of_order_is_decided_in_this_method": false}, "notes_on_the_results": {"notes": ["Two bands of one spin meet at the valence top, to within 5 meV.", "The remaining notes are on the crystal's structure and ground state.", "The magnetic order is undecided, since the lowest states are too close to rank with confidence.", "The gap depends on the order: in r²SCAN and on the same k-points, another state, with opposed spins and no net moment, has a gap that is 0.11 eV wider.", "Without a U, the gap in r²SCAN of a compound with moments on an open d shell can be several times too narrow."]}, "run_times": {"this_property": ["r²SCAN single point with band energies, 6 runs (12 atoms, 192 k-points, spin-polarised): from 34 s (bands at 63 k-points) to 71 s (bands at 284 k-points) on 16 vCPUs (Intel Xeon), summing to 5.6 min.", "BoltzTraP2, band interpolation and Boltzmann transport (12 atoms, 9 bands, 721 irreducible k-points): 36 s on 4 vCPUs (AMD EPYC).", "Together these used 92 vCPU-minutes."]}}